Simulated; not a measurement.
{"formula": "La2Ag2Sn3", "space_group": "Cmcm", "property": "optical response and colour of a metal", "method": {"name": "r²SCAN", "program": "dft", "known_error": "In our tests on 21 metals, its reflectance near 633 nm missed the measured one by 4 percentage points in the median, but by 19 to 28 in copper, TiN and AuAl₂, and in an earlier test by 38 in VN."}, "notes": ["The spectrum is that of independent particles, without local fields or spin–orbit coupling. The free electrons' damping isn't calculated, but taken as 0.1 eV. The transitions between bands are smeared by 0.1 eV, and their lifetimes, which would smooth peaks and dips, are left out.", "A reflectance is a flat surface's at normal incidence, and the colour is that of its mirror reflection in daylight. They and ε are means over polarisations. The film is free-standing and has that mean ε, and the sunlight is AM1.5G. The sphere is far smaller than the wavelength, and a value for a range is a mean over photon energy.", "r²SCAN puts the filled d bands of Ag too high, so any transitions from them begin too low, in a true metal by some tenths of an eV. r²SCAN misplaces the f levels of La, so the transitions from or to them are unreliable.", "The lowest plasmon is taken as the first energy at which ε₁ rises through zero with an ε₂ under 2, or under 5 if that zero is sharp. The strongest peak of energy loss can lie far higher. Over 8 eV ε₁ often grazes zero, so the plasmon can be many eV wide, and another zero could have counted. Its energy hasn't been tested against measurement."], "values": {"unscreened_plasma_energy_of_free_electrons_eV": 2.36, "least_unscreened_plasma_energy_over_polarisations_eV": 1.64, "polarisation_of_plasmon_and_onset": "along a", "lowest_plasmon_eV": 12.35, "interband_onset_eV": null, "reflectance_percent": {"450 nm": 52, "550 nm": 50, "633 nm": 53, "650 nm": 52}, "permittivity_at_633_nm": {"ε1": 3.5, "ε2": 23}, "interband_ε2": {"0.5 eV": 37, "0.75 eV": 27, "1 eV": 19, "1.25 eV": 20, "1.5 eV": 23, "2 eV": 21, "3 eV": 15, "5 eV": 6.8}, "colour_CIELAB": {"L*": 77, "a*": 1, "b*": -1, "C*": 2}, "sunlight_absorbed_by_an_opaque_piece_percent": 48, "daylight_through_a_10_nm_film_percent": 22, "width_of_hyperbolic_range_eV": 0.0, "absorption_of_a_small_sphere_in_water_um2_per_um3": {"400 to 700 nm": 13, "700 to 1350 nm": 4.9}, "mean_interband_ε2_from_800_to_2500_nm": 24}, "structure": {"cell": {"a": 4.799, "b": 20.461, "c": 7.526}, "sites": [["La", "4c", 0, 0.0496, 0.25], ["La", "4c", 0, 0.8415, 0.25], ["Ag", "8f", 0, 0.3056, 0.5573], ["Sn", "4c", 0, 0.2201, 0.25], ["Sn", "8f", 0, 0.4344, 0.0594]], "relaxed_in": "r²SCAN", "starting_structure": "a calculated one from the Alexandria database"}, "ground_state": {"method": "r²SCAN", "program": "dft", "energy_above_hull_meV_per_atom": 9, "magnetic_order": "none"}, "notes_on_the_results": {"notes": ["The free electrons' plasma energy is 2.36 eV (2.7 along a, 1.6 along b and 2.5 along c). The plasmon is given for light polarised along a, where the crystal conducts best. That polarisation's ε₁ first rises through zero at 0.98 eV, but with an ε₂ of 21 that is too damped to count as a plasmon. The lowest zero that is sharp, or has little loss, is the plasmon at 12.35 eV.", "Up to 8 eV, the mean ε₂ of the transitions between bands has a local peak of 24 at 1.8 eV. For light polarised along a, the ε₂ of the transitions between bands is already over 1 at 0.3 eV, the lowest energy that is looked at, so no onset is given. A clear window, in which it stays under 1 just above the plasmon, is looked for only where the plasmon lies under 5 eV.", "At 633 nm, by axis, ε is 7.7 + 15i along a, −3.6 + 31i along b and 6.6 + 22i along c. Depending on the polarisation, it reflects 44% along a, 62% along b and 51% along c, a contrast of 18 points.", "The absorption of a small sphere of it in water has no strong, clear peak between 0.5 and 5 eV, but rises to 79 μm² per μm³ by 5 eV. The sphere's plasmon needs ε₁ near −3.5 and a small ε₂.", "From 0.3 eV, the lowest energy that is looked at, to 0.98 eV, ε₁ is negative for one polarisation and positive for another, and that is the widest of several such stretches. But to count as hyperbolic it has to be larger in size than ε₂ in both, and no such range is 0.05 eV wide. Within that stretch it comes nearest at 0.41 eV, where ε is −32 + 54i along a, 26 + 44i along b and −14 + 44i along c."]}, "run_times": {"this_property": ["r²SCAN single point with independent-particle optics (14 atoms, 162 k-points, 254 bands, k·p interpolation between the k-points): 4.3 min on 4 vCPUs (AMD EPYC)."]}}